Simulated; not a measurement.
{"subject": "A step of wet etching: the Si–H bond of SiH–H on an edge of a ten-atom cage cut from silicon and capped with H, as on a (100) face, attacked in water by F⁻ with NH₄⁺, with 3 further water molecules", "context": "The cluster is a free molecule that stands for one site of silicon, with no lattice to hold it. The etchant is met in ammonium fluoride. Clusters and etchants are crossed systematically, so this needn't be a workable etch, and one step's rate isn't a film's etch rate.", "cluster_smiles": "[SiH2]1[SiH]2[SiH2][SiH]3[SiH2][SiH]1[SiH2][SiH]([SiH2]2)[SiH:1]3[H:2]", "etchant_smiles": "[F-:3].[NH4+]", "numbered_atoms": "1 is the centre, 2 leaves it, and 3 or an atom like it attacks. Protons on N, O, S and halogens are free to move, so the names are of the starting forms.", "total_charge": 0, "method": {"search": "A learned potential (OrbMol-v2), with a correction for the solvent that we fitted to DFT, searched at random for the complexes, intermediates and saddles, with protons passing directly or by way of the other molecules. It kept only paths on which the named etchant breaks the named bond, though a water may bind the centre too, and which leave the cluster's other bonds whole. So an attack by another of the molecules, on another bond or on a capping group may be faster. Most of that search ran on a quicker network that we taught to copy the potential, which then refined the lowest. All structures are closed shells, so no path by way of radicals, or of the solid's own electrons and holes, was searched.", "structures_and_vibrations": "B3LYP-D4 in PySCF, in a C-PCM continuum of water with SMD's radii (but at least 2 Å for metals), then converged the lowest candidates, followed each saddle downhill to both its ends by relaxations in short steps, and gave the vibrations, by differences of its forces. Its basis is def2-SVP on H to F, and def2-TZVP on heavier atoms without the main groups' f functions, with diffuse functions on N, chalcogens and halogens. Every structure, vibration and energy here is from DFT or beyond. ", "energies": "Final energies are single points by PySCF, in the def2-TZVPD basis with density fitting, in SMD's continuum of water at 25 °C, with SMD18's radii for Br and I and at least 2 Å for each metal. Elements past Kr have def2's scalar-relativistic core potentials, and there is no other relativity, no spin–orbit coupling and no counterpoise correction. The second continuum is C-PCM, with 1.2 times the van der Waals radii (1.32 Å for H, and at least 2.4 Å for metals) and no surface tensions. The values in a vacuum are on the same structures. There most ions with two or more negative charges don't bind their last electrons, which only the basis holds in. CCSD(T) is a composite estimate of its basis limit in a vacuum, with ωB97M-V's solvation energy added: Hartree–Fock in quadruple zeta, MP2's correlation extrapolated from triple and quadruple zeta (both by PySCF), and Psi4's DLPNO-CCSD(T) less its local MP2 in triple zeta, with its normal cut-offs, but for a tight one on pairs and looser ones on triples. The bases are jun-cc-pV(n+d)Z for H, B to F and Al to Cl, cc-pwCVnZ for the d block, and aug-cc-pwCVnZ less its highest diffuse shell for the heavier p block, with core potentials from Cu on. The d block's outer cores and the heavier p block's d shells are correlated, and other cores are frozen. On 14 small reactions of ours, the local approximation was 0.014 eV (0.6% of their mean size) from canonical CCSD(T) on average, and at most 0.04 eV (3%), and bound every complex a little too weakly.", "charges_and_bond_orders": "Charges, Wiberg's bond orders (both in intrinsic atomic orbitals) and frontier levels are ωB97M-V's in SMD. Atoms are numbered by their lines in that point's own structure, and angles are in degrees.", "free_energies": "A free energy adds to each method's energy the zero-point and thermal terms of a rigid rotor and harmonic oscillator, with Grimme's free-rotor entropy for soft modes, at 1 mol/L. Each state is the lowest arrangement that was found for it, with no symmetry number or entropy of conformers, so values are for one bond. Changes of conformer and of hydrogen bonds, the moves of protons away from an intermediate's centre or within the reactants' and products' complexes, and a metal's uptake of water are all taken to be fast.", "barriers_and_rates": "The barrier is the largest rise in free energy along the path, from the separate reactants, their complex, or any intermediate that is reached before that rise's top. B3LYP-D4, with estimated thermal terms, judges which minima off the path are so reached. But where such a minimum seemed deep enough to raise the barrier, and its way in lay within about 30 kJ/mol of that top, ωB97M-V at 25 °C settles it for all methods. Every method's barrier is along the path that is lowest by ωB97M-V, which needn't be its own lowest. Rates are Eyring's, with no tunnelling or recrossing. The continuum is that of pure water at 25 °C at every temperature, which is a rough stand-in for a hot or concentrated bath, and its own entropy is counted in the energy. Bringing molecules together costs a gas's entropy here, so a barrier from the separate reactants probably grows too fast with temperature, by roughly 15 kJ/mol in 100 K, and these rates give no reliable activation energy."}, "known_errors": "These calculations missed their check against measurements, in every method. On 31 measured rates of molecules in water, ωB97M-V's barriers are 13 kJ/mol (17%) off on average, which is over a hundredfold in rate. It orders 49 of 53 clearly different pairs of molecules' rates rightly, but its differences are about as far off as the measured ones are large. Against 19 etch rates of Si, Ge and their compounds, each taken as one site's barrier, it's 27 kJ/mol (30%) off, and orders only 16 of 21 clear pairs rightly, so it doesn't predict selectivities. Its 22 activation energies are 30 kJ/mol (51%) too low on average. No molecule tested an oxidation, fluoride's attack on Si, or any bond of Si or Ge but Si–O, and nothing tested HfO₂, ZrO₂, a low-k film or any III–V compound but AlN. For Si–Si and Si–H bonds, ωB97M-V's barriers are 4 kJ/mol (5%) off on average against five etch rates of silicon, in baths with no oxidant. In our own tests, three new searches in place of the one, with an earlier and less thorough way of following them up, moved 102 barriers by 4 kJ/mol (6%) on average, 13 of them by over 10, and by at most 26. Converging and vibrating the structures again in a triple-zeta basis on every atom moved 21 smaller cases' barriers by 1.2 kJ/mol (1.4%) on average, and by at most 4. The forces leave out the grid's response. Adding it, on a finer grid, moved 34 structures' free energies by 0.3 kJ/mol on average (0.4% of a typical barrier), and by at most 3.", "separate_reactants": {"about": "The zero of every level is the cluster alone at 1 mol/L, and the etchant together with its waters at 1 mol/L, each in the continuum. That leaves out the coming together of F⁻ and NH₄⁺ from a dilute bath, whose free energy is −6 kJ/mol by ωB97M-V at 1 mol/L, from three waters round each. The etchant's waters are arranged as in a further search, for forms with fewer hydrogen bonds, whose softer vibrations lower the free energy. ", "cluster": {"centre": "Si10", "centre's_charge": 0.24, "centre's_neighbours": [{"atoms": "Si10–H25", "group": "H, which leaves", "length_ang": 1.49, "bond_order": 0.96, "charge": -0.1}, {"atoms": "Si10–Si4", "group": "SiH(Si)(Si)", "length_ang": 2.348, "bond_order": 0.99, "charge": 0.03, "angle_from_the_leaving_atom": 110}, {"atoms": "Si10–Si8", "group": "SiH(Si)(Si)", "length_ang": 2.347, "bond_order": 0.99, "charge": 0.03, "angle_from_the_leaving_atom": 110}, {"atoms": "Si10–H26", "group": "H", "length_ang": 1.49, "bond_order": 0.96, "charge": -0.1, "angle_from_the_leaving_atom": 108}], "highest_filled_eV": -9.508, "lowest_empty_eV": 0.382}, "etchant_with_its_waters": {"molecules": "F⁻ + NH₄⁺ + 3 H₂O", "highest_filled_eV": -11.274, "imaginary_modes_counted_as_real_per_cm": ["50i", "33i", "23i", "15i"]}}, "mechanism": "direct: no adduct of the new group was found to lie on the path", "lowest_path_found": [{"point": "the reactants' complex", "molecules": "Si₁₀H₁₆ + F⁻ + NH₄⁺ + 3 H₂O", "free_energy_at_25_C_kJ_per_mol": {"ωB97M-V": 39.8, "PBE0-D3(BJ)": 34.6, "r²SCAN-D4": 39.3, "LC-ωPBE-D3(BJ)": 38.2, "ωB97M-V in C-PCM": 43.8}, "energy_without_thermal_terms_by_ωB97M-V_kJ_per_mol": -29.6, "centre": "Si10", "centre's_charge": 0.24, "centre's_neighbours": [{"atoms": "Si10–H11", "group": "H, which leaves", "length_ang": 1.49, "bond_order": 0.96, "charge": -0.1}, {"atoms": "Si10–Si4", "group": "SiH(Si)(Si)", "length_ang": 2.348, "bond_order": 0.99, "charge": 0.03, "angle_from_the_leaving_atom": 110}, {"atoms": "Si10–Si8", "group": "SiH(Si)(Si)", "length_ang": 2.348, "bond_order": 0.99, "charge": 0.03, "angle_from_the_leaving_atom": 110}, {"atoms": "Si10–H31", "group": "H", "length_ang": 1.49, "bond_order": 0.96, "charge": -0.1, "angle_from_the_leaving_atom": 108}], "imaginary_modes_counted_as_real_per_cm": ["20i"]}, {"point": "saddle 1", "what": "Between the two ends of its descents, Si10–F12 forms, Si10–H11 breaks and H34 moves from N13 to H11.", "unstable_mode_per_cm": "410i", "that_mode_mostly_changes": ["N13–H34", "H11–H34", "Si10–H11"], "free_energy_at_25_C_kJ_per_mol": {"ωB97M-V": 107.9, "PBE0-D3(BJ)": 101.6, "r²SCAN-D4": 96.9, "LC-ωPBE-D3(BJ)": 113.5, "ωB97M-V in C-PCM": 107.4}, "energy_without_thermal_terms_by_ωB97M-V_kJ_per_mol": 50.6, "centre": "Si10", "centre's_charge": 0.64, "centre's_neighbours": [{"atoms": "Si10–H11", "group": "H₂, which leaves", "length_ang": 1.915, "bond_order": 0.27, "charge": -0.25}, {"atoms": "Si10–Si4", "group": "SiH(Si)(Si)", "length_ang": 2.348, "bond_order": 0.96, "charge": 0.02, "angle_from_the_leaving_atom": 82}, {"atoms": "Si10–Si8", "group": "SiH(Si)(Si)", "length_ang": 2.347, "bond_order": 0.96, "charge": 0.02, "angle_from_the_leaving_atom": 82}, {"atoms": "Si10–F12", "group": "F", "length_ang": 1.741, "bond_order": 0.44, "charge": -0.6, "hydrogen_bonds_accepted": 2, "angle_from_the_leaving_atom": 179}, {"atoms": "Si10–H31", "group": "H", "length_ang": 1.482, "bond_order": 0.92, "charge": -0.13, "angle_from_the_leaving_atom": 83}], "other_changing_bonds": [{"atoms": "H11–H34", "length_ang": 0.968, "bond_order": 0.48}, {"atoms": "N13–H34", "length_ang": 1.404, "bond_order": 0.36}], "other_imaginary_modes_counted_as_real_per_cm": ["15i", "12i", "4i"]}, {"point": "the products' complex", "molecules": "Si₁₀H₁₆OF⁻ + NH₄⁺ + H₂ + 2 H₂O", "free_energy_at_25_C_kJ_per_mol": {"ωB97M-V": -5.5, "PBE0-D3(BJ)": 5.0, "r²SCAN-D4": -4.9, "LC-ωPBE-D3(BJ)": 10.1, "ωB97M-V in C-PCM": -12.2}, "energy_without_thermal_terms_by_ωB97M-V_kJ_per_mol": -63.2, "centre": "Si10", "centre's_charge": 0.96, "centre's_neighbours": [{"atoms": "Si10–H11", "group": "H₂, which leaves", "length_ang": 6.465, "bond_order": 0, "charge": 0.01}, {"atoms": "Si10–Si4", "group": "SiH(Si)(Si)", "length_ang": 2.367, "bond_order": 0.89, "charge": -0.04}, {"atoms": "Si10–Si8", "group": "SiH(Si)(Si)", "length_ang": 2.475, "bond_order": 0.76, "charge": -0.11}, {"atoms": "Si10–F12", "group": "F", "length_ang": 1.829, "bond_order": 0.36, "charge": -0.65, "hydrogen_bonds_accepted": 1}, {"atoms": "Si10–O14", "group": "OH", "length_ang": 1.709, "bond_order": 0.67, "charge": -0.87, "hydrogen_bonds_accepted": 1}, {"atoms": "Si10–H31", "group": "H", "length_ang": 1.496, "bond_order": 0.85, "charge": -0.2}]}], "barrier": {"at_25_C_kJ_per_mol": {"ωB97M-V": 107.9, "PBE0-D3(BJ)": 101.6, "r²SCAN-D4": 96.9, "LC-ωPBE-D3(BJ)": 113.5, "ωB97M-V in C-PCM": 107.4}, "range_over_the_methods_kJ_per_mol": 16.6, "that_range_as_percent_of_ωB97M-V's_barrier": 15, "by_ωB97M-V_it_runs": "from the separate reactants to saddle 1", "its_parts_by_ωB97M-V_kJ_per_mol": {"energy_in_a_vacuum": -20.6, "the_continuum": 71.2, "zero_point_energy": -0.3, "thermal_enthalpy": -1.0, "minus_T_times_entropy": 58.6}, "the_same_rise_by_the_structures'_B3LYP-D4_kJ_per_mol": 122.3}, "rates": [{"celsius": 25, "barrier_by_ωB97M-V_kJ_per_mol": 107.9, "log10_of_the_rate_per_second_with_1_mol_per_L_of_etchant_with_its_parts_together": {"ωB97M-V": -6.1, "PBE0-D3(BJ)": -5.0, "r²SCAN-D4": -4.2, "LC-ωPBE-D3(BJ)": -7.1, "ωB97M-V in C-PCM": -6.0}}, {"celsius": 80, "barrier_by_ωB97M-V_kJ_per_mol": 118.4, "log10_of_the_rate_per_second_with_1_mol_per_L_of_etchant_with_its_parts_together": {"ωB97M-V": -4.6, "PBE0-D3(BJ)": -3.7, "r²SCAN-D4": -3.0, "LC-ωPBE-D3(BJ)": -5.5, "ωB97M-V in C-PCM": -4.6}}], "net_reaction": {"about": "That bond's reaction with the neutral reagent, between separate molecules in the continuum with no explicit water, each at 1 mol/L but for water, which is pure. Against eight measured equilibria, ωB97M-V's net reactions are 28 kJ/mol (109%) too favourable for the four in which HF replaces a borate's OH, and 6 (47%) off on average for the rest. Against the NBS tables (Wagman et al., J. Phys. Chem. Ref. Data 11, Suppl. 2, 1982), ωB97M-V in SMD hydrates a lone HF 14 kJ/mol (43%) too weakly, and a water 4 kJ/mol (16%) too strongly, which by itself makes the side with HF too high.", "smiles": "F + [SiH2]1[SiH]2[SiH2][SiH]3[SiH2][SiH]1[SiH2][SiH]([SiH2]2)[SiH2]3 >> F[SiH]1[SiH]2[SiH2][SiH]3[SiH2][SiH]([SiH2]2)[SiH2][SiH]1[SiH2]3 + [H][H]", "free_energy_at_25_C_kJ_per_mol": {"ωB97M-V": -75.1, "PBE0-D3(BJ)": -65.8, "r²SCAN-D4": -80.7, "LC-ωPBE-D3(BJ)": -69.3, "CCSD(T)": -71.6, "ωB97M-V in C-PCM": -79.5}, "energy_without_thermal_terms_by_ωB97M-V_kJ_per_mol": -72.4}, "starts_in_the_search": 10175, "series": ["Si–H on cages cut from silicon, in which what changes is the site", "SiH–H on an edge of a ten-atom cage cut from silicon and capped with H, as on a (100) face with each etchant"], "structures_ang": {"the separate cluster": ["Si 2.608 -0.470 -0.555", "Si 1.339 -1.629 1.045", "Si -0.480 -2.666 -0.016", "Si -1.821 -1.046 -1.058", "Si -0.543 0.114 -2.649", "Si 1.279 1.159 -1.601", "Si 0.479 2.664 0.014", "Si -0.793 1.516 1.619", "Si 0.545 -0.113 2.651", "Si -2.605 0.468 0.556", "H 3.126 -1.426 -1.574", "H 3.776 0.179 0.103", "H 2.189 -2.660 1.708", "H -1.287 -3.418 0.986", "H 0.016 -3.638 -1.030", "H -2.979 -1.706 -1.727", "H -0.052 -0.833 -3.688", "H -1.392 1.138 -3.322", "H 2.089 1.896 -2.615", "H -0.364 3.701 -0.643", "H 1.624 3.352 0.674", "H -1.299 2.478 2.642", "H -0.253 -0.840 3.678", "H 1.694 0.539 3.339", "H -3.433 -0.253 1.562", "H -3.466 1.494 -0.097"], "the reactants' complex": ["Si -1.468 0.015 0.340", "Si -0.434 1.979 1.100", "Si -0.326 1.939 3.443", "Si 0.905 0.066 4.144", "Si -0.119 -1.895 3.355", "Si -0.215 -1.851 1.010", "Si 1.974 -1.723 0.174", "Si 2.997 0.251 0.926", "Si 1.733 2.093 0.206", "Si 3.079 0.220 3.272", "H 3.892 -0.942 3.730", "F -1.982 0.965 -3.938", "N 0.309 -0.150 -3.387", "O -2.755 2.916 -2.390", "O -3.202 -1.240 -3.326", "O -0.922 -2.674 -2.839", "H -1.586 0.050 -1.139", "H -2.842 -0.082 0.908", "H -1.220 3.164 0.643", "H 0.325 3.181 3.945", "H -1.703 1.884 4.009", "H 0.964 0.034 5.634", "H -1.495 -2.005 3.916", "H 0.656 -3.083 3.810", "H -0.865 -3.096 0.502", "H 2.753 -2.903 0.645", "H 1.962 -1.752 -1.315", "H 4.380 0.343 0.375", "H 1.652 2.082 -1.283", "H 2.394 3.362 0.619", "H 3.734 1.461 3.773", "H -0.589 0.377 -3.633", "H 0.042 -1.113 -3.090", "H 0.801 0.325 -2.625", "H 0.929 -0.199 -4.201", "H -2.060 3.050 -1.729", "H -2.429 2.168 -2.961", "H -3.712 -1.533 -4.095", "H -2.787 -0.371 -3.595", "H -0.966 -3.068 -1.955", "H -1.805 -2.247 -2.979"], "saddle 1": ["Si -1.572 0.319 3.696", "Si -2.955 -0.343 1.916", "Si -2.973 1.398 0.340", "Si -0.803 1.729 -0.474", "Si 0.588 2.370 1.307", "Si 0.620 0.669 2.927", "Si 1.447 -1.335 2.020", "Si 0.052 -2.036 0.267", "Si -2.116 -2.373 1.083", "Si -0.016 -0.313 -1.325", "H -1.884 -0.732 -1.293", "F 1.686 0.053 -1.380", "N -3.385 -1.349 -3.023", "O 3.265 2.282 -1.882", "O 4.097 -1.471 -1.424", "O 5.633 0.877 -1.670", "H -1.571 -0.730 4.755", "H -2.094 1.575 4.305", "H -4.341 -0.556 2.430", "H -3.467 2.627 1.029", "H -3.916 1.105 -0.774", "H -0.787 2.785 -1.528", "H 0.082 3.624 1.935", "H 1.973 2.637 0.827", "H 1.482 1.091 4.072", "H 1.493 -2.365 3.097", "H 2.839 -1.131 1.533", "H 0.594 -3.290 -0.335", "H -2.109 -3.355 2.207", "H -3.000 -2.923 0.019", "H -0.149 -0.623 -2.768", "H -3.086 -2.211 -3.486", "H -3.458 -0.609 -3.726", "H -2.477 -0.984 -2.016", "H -4.311 -1.503 -2.615", "H 2.636 1.554 -1.706", "H 3.132 2.900 -1.146", "H 3.211 -1.069 -1.386", "H 4.696 -0.698 -1.522", "H 4.840 1.458 -1.771", "H 6.105 0.947 -2.513"], "the products' complex": ["Si -2.197 1.591 -3.105", "Si -0.012 1.152 -3.839", "Si 1.481 2.133 -2.322", "Si 1.259 1.219 -0.165", "Si -0.963 1.609 0.490", "Si -2.515 0.645 -0.980", "Si -2.086 -1.655 -1.102", "Si 0.185 -1.959 -1.614", "Si 0.365 -1.162 -3.819", "Si 1.963 -1.041 -0.157", "H -3.759 -0.499 2.803", "F 3.363 -0.562 0.919", "N 0.405 0.195 4.173", "O 1.502 -2.150 1.059", "O -0.688 -1.897 2.671", "O 3.055 0.551 3.331", "H -2.436 3.062 -3.054", "H -3.183 1.019 -4.066", "H 0.186 1.736 -5.200", "H 1.237 3.604 -2.261", "H 2.879 1.949 -2.810", "H 2.096 2.088 0.722", "H -1.184 3.085 0.528", "H -1.206 1.111 1.871", "H -3.903 0.934 -0.511", "H -2.435 -2.267 0.215", "H -3.010 -2.271 -2.101", "H 0.351 -3.448 -1.752", "H 1.733 -1.410 -4.365", "H -0.587 -1.820 -4.763", "H 2.978 -1.435 -1.183", "H 1.391 0.342 3.840", "H 0.413 -0.048 5.169", "H -0.129 1.060 4.046", "H -0.050 -0.576 3.622", "H 2.137 -2.185 1.792", "H 3.191 0.169 2.432", "H -1.497 -1.673 2.188", "H 0.012 -2.010 1.982", "H -3.606 -0.680 2.079", "H 3.262 1.493 3.235"]}, "run_times": ["search by a learned potential (OrbMol-v2) plus a model of solvation (41 atoms): 891 s on 32 vCPUs (Intel Xeon).", "convergence of saddles, with the descents to their ends, by B3LYP-D4 in C-PCM water, in PySCF, 4 runs (41 atoms): 1,811 to 8,606 s each on 32 vCPUs (AMD EPYC, Intel Xeon).", "relaxation of the lowest candidates by B3LYP-D4 in C-PCM water, in PySCF, 2 runs (41 atoms): 1,445 to 1,654 s each on 32 vCPUs (AMD EPYC).", "vibrations by B3LYP-D4 in C-PCM water, in PySCF, 10 runs (26 to 41 atoms): 543 to 2,975 s each on 32 vCPUs (AMD EPYC).", "def2-TZVPD single points in PySCF, in four functionals in SMD water, and in ωB97M-V also in C-PCM and a vacuum, 5 runs (41 atoms): 685 to 1,748 s each on 16 vCPUs (AMD EPYC).", "search by a learned potential (OrbMol-v2) plus a model of solvation, 3 runs (15 to 26 atoms): 37 to 397 s each on 16 vCPUs (AMD EPYC).", "relaxation of the lowest candidates by B3LYP-D4 in C-PCM water, in PySCF, 2 runs (26 atoms): 52 to 101 s each on 16 vCPUs (AMD EPYC, Intel Xeon).", "relaxation of the lowest candidates by B3LYP-D4 in C-PCM water, in PySCF, 3 runs (2 to 15 atoms): 12 to 152 s each on 4 vCPUs (AMD EPYC).", "vibrations by B3LYP-D4 in C-PCM water, in PySCF, 3 runs (2 to 15 atoms): 4 to 250 s each on 4 vCPUs (AMD EPYC).", "search by a learned potential (OrbMol-v2) plus a model of solvation, 2 runs (2 atoms): 11 to 13 s each on 4 vCPUs (AMD EPYC).", "def2-TZVPD single points in PySCF, in four functionals in SMD water, and in ωB97M-V also in C-PCM and a vacuum, 4 runs (2 to 26 atoms): 5 to 874 s each on 4 vCPUs (AMD EPYC).", "def2-TZVPD single points in PySCF, in four functionals in SMD water, and in ωB97M-V also in C-PCM and a vacuum (26 atoms): 558 s on 8 vCPUs (AMD EPYC)."]}